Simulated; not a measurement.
{"formula": "Na2Ba2UO2S4", "space_group": "P-1", "property": "point defect", "of": {"defect": "N on O's site"}, "method": {"name": "r²SCAN supercell at one k-point, searched from several starting structures in PBEsol, corrected for its size, and set against HSE06's band edges", "program": "VASP 6.6.1, with our DFT code for the band edges and the permittivity, and pydefect 0.10.1 for the correction", "known_error": "Twenty-four acceptors' levels were 0.26 eV from measured ones on average, and mostly too deep, and localised holes were up to 0.8 eV too deep; formation energies were 0.5 eV off for Schottky and Frenkel pairs, nearly all in halides, and a like calculation of neutral oxygen vacancies was 0.8 eV off."}, "notes": ["Charges from +1 to −1 were calculated, in a supercell of 55 atoms whose images lie 10.6 Å apart. There, at one mean-value k-point, away from Γ, VASP relaxed eleven defect structures with PBEsol, and then, with r²SCAN, the best at each charge that the defect held. A relaxation stops, often at its first step in the second functional, once it is predicted to gain under 4 meV more in the first or 8 meV in the second, and that gain is counted. One that runs out of steps may have up to 50 meV left. The size correction (after Kumagai and Oba) uses a static permittivity of 10.6 to 15.3 by axis.", "N₂ and O₂ are taken as no richer than at 1000 K and 1 bar, and all else is at 0 K.", "The remaining notes are on the crystal's structure and ground state.", "The gap in r²SCAN is typically 20 to 30% too narrow, by our tests."], "caution": "Some of these results are doubtful; see the notes after them.", "values": {"host_band_gap_eV": 2.56, "stable_charges": [0, -1], "further_charges_may_be_stable": true, "transition_levels": [{"charges": "0/-1", "above_valence_band_eV": 0.87, "below_conduction_band_eV": 1.69, "kind": "hole localised at the defect"}], "formation_energy_with_fermi_level_at_valence_band_top_eV": {"0": 2.56, "-1": 3.43}, "formation_energy_with_fermi_level_in_mid_gap_eV": 2.15, "growth_for_these_energies": {"favours_the_defect": "most", "chemical_potentials_from_elements_at_0_K_eV": {"N": -1.03, "O": -3.17}, "in_equilibrium_with": ["N₂ gas at 1000 K and 1 bar", "solid BaS from the Materials Project", "solid Na₂S from the Materials Project", "solid NaUO₃ from the Materials Project", "solid NaBa₃US₆ (structure by analogy)"]}, "unpaired_electrons": {"0": 1, "-1": 0}, "capture_of_a_carrier": {"charge_before": 0, "captures": "electron", "zero_phonon_line_eV": 1.69, "relaxation_energy_eV": 0.52, "mean_phonon_energy_meV": 29, "huang_rhys_factor": 18.1, "classical_barrier_to_nonradiative_capture_eV": 0.66, "emission_peak_if_radiative_eV": 1.17, "emission_width_at_300_K_eV": 0.4}}, "structure": {"cell": {"a": 6.394, "b": 6.744, "c": 6.793, "alpha": 81.21, "beta": 67.13, "gamma": 72.77}, "sites": [["Na", "2i", 0.1291, 0.4063, 0.2104], ["Ba", "2i", 0.4187, 0.8095, 0.3247], ["U", "1a", 0, 0, 0], ["O", "2i", 0.2353, 0.0845, 0.0445], ["S", "2i", 0.1016, 0.1988, 0.6177], ["S", "2i", 0.319, 0.6576, 0.8196]], "relaxed_in": "r²SCAN", "starting_structure": "a measured one from the Crystallography Open Database"}, "ground_state": {"method": "r²SCAN", "program": "our DFT code", "energy_above_hull_meV_per_atom": 0, "magnetic_order": "none"}, "notes_on_the_results": {"notes": ["Aligned by the mean electrostatic potential, HSE06's valence-band top lies 0.34 eV below r²SCAN's, and its conduction-band bottom 0.79 eV above r²SCAN's, whose gap is 1.42 eV with the supercell's settings. These values leave out spin–orbit coupling, which narrows the ground state's gap by 0.07 eV. Unless it is said below, a deep level stays put while those edges move, so its depth changes by that edge's shift.", "At the level (0/−1) the hole is localised on a single S (one with 2 Ba, 3 Na and 1 U neighbours). Its energy is taken from the orbital that it empties, in the distorted cell with that orbital filled, since r²SCAN would spread it out, and moves with the valence-band top from r²SCAN to HSE06. It isn't known whether the defect can turn positive, since no starting structure put a second hole into the first one's distortion.", "At a charge of −1, it has 1 U at 1.84 Å, where O had 1 U at 1.90 Å. At a charge of 0 the defect has the localised hole. 52% of its orbital is on one S, with 14% on one N and 13% on one U nearby. The S's bond to U, of 2.74 Å, shortens by 0.02 Å, its 3 bonds to Na, of 2.93 to 3.27 Å, lengthen by between 0.04 and 0.31 Å, and its 2 bonds to Ba, of 3.12 to 3.20 Å, lengthen by 0.09 Å.", "At a charge of 0 the defect can capture an electron from the conduction-band bottom, which frees 1.69 eV. The atoms then move, by 3.3 amu^½ Å in mass-weighted distance, and give 0.52 eV to phonons, so the emission peaks at 1.17 eV. Of that relaxation, 0.24 eV is the correction for the cell's size, mostly for the ions' polarisation beyond it. The motion and its forces are only those within the cell. By the forces that set off that motion, the phonons' mean energy is 29 meV, and so the Huang–Rhys factor is 18. That makes the band 0.29 eV wide at half its height in the cold, and 0.40 eV at 300 K. The two states' parabolas cross 0.66 eV up, which is the classical barrier to capture without light. Any error in HSE06's gap passes into these energies. Stiff modes rule the phonons' mean energy, so the Huang–Rhys factor is a lower bound. The electron is taken from its band's edge, though by this method it first traps itself in this crystal, by 0.49 eV, which would lower the zero-phonon line by as much. In our tests in GaN, this method's emission peaks were 0.15 to 0.9 eV too low.", "Much of the conduction-band bottom lies on U, whose 5f levels r²SCAN misplaces, so the defect's levels are less sure than usual.", "By this method a hole also traps itself in the perfect crystal, by 0.33 eV, so no more than the rest of its depth binds it to the defect.", "Only the nearest neighbours are listed, so longer bonds may be left out. HSE06 often makes so wide a gap too narrow, by a few tenths of an eV or, in the widest, by over 2 eV, so levels may lie further from one edge or both than is given, and one just inside the true gap may be missed. The edges' error also passes into the formation energies of charged states, and of those with a shallow or localised carrier."]}, "run_times": {"this_property": ["Our DFT code, r²SCAN single point (11 atoms, 36 k-points): 7 s on 4 vCPUs (AMD EPYC).", "Our DFT code, HSE06 single point with band energies (11 atoms, 75 k-points, bands at 4 k-points): 3.0 min on 32 vCPUs (AMD EPYC).", "Our DFT code, r²SCAN single point with band energies (11 atoms, 80 k-points, bands at 4 k-points): 20 s on 4 vCPUs (AMD EPYC).", "Our DFT code, r²SCAN DFPT Γ-point phonons, permittivity and Born charges with their ground state (11 atoms, 120 k-points, 288-point k-mesh for the field's response in a reduced basis, 8×8×8 k-mesh for the sum of the electric susceptibility): 7.3 min on 16 vCPUs (AMD EPYC).", "pydefect, finite-size charge corrections, 15 runs: 2 to 3 s each on 4 vCPUs, summing to 33 s.", "Its runs, timed or not, include those on the perfect crystal, and any on an element, but not those behind its hull of competing phases."]}}